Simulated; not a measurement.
{"formula": "Pb2ZrTiO6", "space_group": "Cm", "property": "refractive index and optical absorption", "method": {"name": "r²SCAN by independent particles, moved to HSE06's gap, without excitons, local fields, phonons or spin–orbit coupling", "program": "dft", "known_error": "In our tests on 54 crystals with direct gaps over 1.2 eV, it missed the refractive index measured below the gap by 3% on average, while Abbe numbers were about a quarter too high, and absorption near the edge was often only half the measured."}, "notes": ["If p, d or f levels of Pb form a band edge, spin–orbit coupling mixes them, which can shrink the spread between polarisations.", "The onsets share the error of HSE06's gap. In our tests on 25 oxides of early transition metals to which it gave 2 to 4 eV, HSE06 missed the measured gap, mostly an edge of absorption, by 0.4 eV on average, and was usually too wide.", "The remaining notes are on the crystal's structure and ground state.", "In a wide-gap oxide of Ti, V, Nb, Ta, Mo or W, the gap in r²SCAN is typically 0 to 15% below the measured edge of absorption, by our tests.", "With spin–orbit coupling a gap in r²SCAN is usually too narrow, so it needn't be nearer the real one than the gap without."], "caution": "Some of these results are doubtful; see the notes after them.", "structure": {"cell": {"a": 5.962, "b": 5.804, "c": 7.983, "beta": 90.44}, "sites": [["Pb", "2a", 0, 0, 0], ["Pb", "2a", 0.001, 0, 0.5207], ["Zr", "2a", 0.4454, 0, 0.2727], ["Ti", "2a", 0.4693, 0, 0.7731], ["O", "2a", 0.3984, 0, 0.0136], ["O", "2a", 0.4001, 0, 0.5399], ["O", "4b", 0.1559, 0.2506, 0.7797], ["O", "4b", 0.1641, 0.2363, 0.2844]], "relaxed_in": "r²SCAN", "starting_structure": "a calculated one from the Materials Project"}, "values": {"refractive_index_at_long_wavelengths": 2.35, "electronic_permittivity": 5.52, "refractive_index_at_589_nm": 2.44, "refractive_index_at_589_nm_by_polarisation": {"at 12° from a": 2.37, "at 12° from c": 2.45, "along b": 2.49}, "birefringence_at_long_wavelengths": 0.098, "birefringence_at_589_nm": 0.116, "abbe_number": 21, "onset_of_direct_absorption_at_1_per_μm_eV": 3.93, "onset_above_band_gap_eV": 0.04, "onset_of_direct_absorption_at_10_per_μm_eV": 4.61, "direct_absorption_at_589_nm_per_μm": 0, "efficiency_of_an_ideal_solar_cell_0.5_μm_thick_by_direct_absorption_percent": 0.1}, "measured": ["Measured on PbZr0.5Ti0.5O3 (perovskite, P4mm): electronic permittivity 5.64 (film, spectroscopic ellipsometry).", "Measured on PbZr0.5Ti0.5O3 (alloy, P4mm): refractive index 2.54 (film, ellipsometry at 633 nm)."], "ground_state": {"method": "r²SCAN", "program": "dft", "energy_above_hull_meV_per_atom": 29, "magnetic_order": "none"}, "notes_on_the_results": {"notes": ["Every transition is moved up by 0.68 eV, which makes the least direct gap 3.89 eV, as in HSE06. That is also its band gap.", "The transition across r²SCAN's least direct gap, at Γ, is allowed: its Kane energy 2|p|²/m is 2.02 eV, as a mean over polarisations. That is summed over the 2 transitions within about 0.03 eV of the lowest.", "Some polarisation reaches 1 per μm at 3.90 eV, and at 4.24 eV all of them do, a spread of 0.34 eV. The first polarisation lies along c and the last along a, 89° apart.", "Up to 11 eV, the mean ε₂, smoothed, has peaks of 9.3 at 5.8 eV and 9.4 at 7.4 eV.", "Spin–orbit coupling, which is left out, narrows the least direct gap by 0.25 eV, and may move the onsets by as much.", "The remaining notes are on the crystal's structure and ground state.", "The crystal's relaxation began in space group P1 with 10 atoms in the primitive cell, and ended within 0.03 Å of the higher symmetry of space group Cm.", "Another structure of this formula, one from the Materials Project in space group P4mm, lies 8 meV per atom below the crystal."]}, "run_times": {"this_property": ["HSE06 single point with band energies (10 atoms, 50 k-points, bands at 8 k-points): 21 s on 16 vCPUs (AMD EPYC).", "r²SCAN single point with independent-particle optics, 2 runs (10 atoms, 128 k-points): 32 s (1 k-point for the optics, 27 empty bands) and 10 min (41 empty bands) on 4 vCPUs (AMD EPYC).", "Together these used 49 vCPU-minutes."]}}